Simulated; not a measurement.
{"what": "The least recoil energy that knocks MoF off a surface, as in sputtering and in the ion step of plasma atomic layer etching", "surface": "bare Mo(100), then modified (added F: 8 in the cell, or 10.1 per nm²)", "kick": "It's given to the group MoF, led by its Mo, with ligands that it shared with its neighbours, along the outward normal. All its atoms get the same velocity, whereas a real collision usually hits one. Of a recoil of the Mo alone, only 83% would be the motion of the group as a whole, so its threshold could be quite different.", "series": "Other records change the material, its ending, the modifier, its coverage, the kicked atoms or the angle.", "method": "Born–Oppenheimer molecular dynamics in plane-wave PAW DFT, with r²SCAN in VASP, a cutoff of 400 eV and no dipole correction. It has a shifted 2×2 mesh, Gaussian smearing of 0.2 eV, whose free energy it follows, and the PAW files F and Mo.", "search": "The kicked atoms are given one common velocity, and the rest start still, at 0 K. Velocity Verlet moves them on VASP's forces, with no thermostat and a time step that keeps each move under about 0.1 Å. As bonds stretch, the electrons are solved again from spin-polarised starts, and a lower state is taken. A trial near the threshold then goes back to about where that state became the lower. The energy that it still gains is added to the outward motion of the kicked atoms and their ligands. A trial ends once the leading atom has turned back, or has come clear, with whatever it carries, by 2.5 Å more than the covalent radii's sum and at least 4 Å, or by 0.8 Å less once it's over the whole slab and pulled by under 0.2 eV/Å. One that does neither in 1.6 ps or 700 steps, or that nears the slab's next image, counts as not leaving. One that is clear counts as leaving if it has energy to spare. That is its kinetic energy along the normal, less the binding that remains and the numerical drift of the total energy, of which a hot molecule, or one with atoms that weren't kicked, is charged only its rise's share. The binding comes from the slab and the fragment calculated apart, each neutral and as it stands. Kicks are tried until one that takes it off and one that doesn't lie within 6%. That assumes that a stronger kick never does less, which can fail where the atom runs into others or can take them with it. Where that seemed likely, a weaker kick was tried too.", "limits": "This is one site and one direction, and counts only the first flight. What leaves is taken to be neutral, and the electrons stay in their lowest state that was found. Their total spin is free to change, which a real flight may be too quick for, and would then cost more. There are no vibrations, which would spread the threshold, and no spin–orbit coupling, which would lower it for a heavy open-shell atom. It isn't the ion energy at which sputtering begins, since an ion passes on only part of its energy, and that has to be turned outwards.", "check_against_measurements": "Three thresholds in r²SCAN were checked against electron-beam damage. A threshold's largest part is the energy to free an atom, which was checked by 24 elements' cohesive energies, without zero-point or spin–orbit terms. In r²SCAN those are a mean of 0.36 eV (6%) off, and the differences between elements 0.51 eV (25%), of which 94% have the right sign. The three thresholds meet the marks that were set beforehand, but those differences miss theirs, of 20%, so a comparison between elemental solids is rough. Mo's own cohesive energy is 5.70 eV, 16.5% under the measured one (Kittel, 2005). Its bonds to other elements weren't checked.", "slab": "Mo₅₆F₈, over 79 Å². The slab was cut from the bulk crystal, with 7 atomic layers. The lowest 2 are held at the bulk's places. The modified layer is the lowest, in r²SCAN+rVV10 in our DFT code, of those that learned potentials proposed after 13,222 trial structures. A plasma leaves a layer that is less ordered, and often thicker. Its lattice is r²SCAN+rVV10's, from our DFT code. Its free atoms were relaxed in r²SCAN in VASP, to a largest force of 0.02 eV/Å.", "threshold_in_r²SCAN": {"eV": 7.47, "between_eV": [7.387, 7.68], "found": "where the spare energy vanishes, by interpolation", "the_Mo_leaves_just_above_it_as": "MoF₂"}, "the_kicked_atoms": {"about": "In r²SCAN, before the kick. Bonds are judged by distance, up to 1.25 times the covalent radii's sum, but none is counted between a compound's cations, and only one for an H on a non-metal. Bader's charges scatter by about 0.1 e between like atoms.", "kicked_mass_Da": 114.9, "depth_of_the_Mo_under_the_highest_atom_Å": 1.43, "bonds_to_the_rest_Å": {"Mo–Mo": [2.69, 2.69, 2.69, 2.69, 3.1, 3.14, 3.14, 3.14, 3.14], "Mo–F": [2.13], "F–Mo": [2.13]}, "bonds_within_the_group_Å": {"Mo–F": [2.12]}, "in_the_way": "Going straight, a kicked Mo would pass 1.57 Å from F 37. They're 2.13 Å apart at rest, and their covalent radii sum to 2.11. That atom is carried off too.", "Bader_charges_e": {"the_kicked_Mo": 0.59, "the_whole_group": -0.07, "mean_of_the_atoms_that_hold_it": {"F": -0.66, "Mo": 0.28}}}, "frozen_removal_energy": {"about": "The energy to take the kicked atoms far away with every atom frozen, theirs and the slab's, as single points on the r²SCAN structure. The slab and the free atoms are each neutral, and each the lowest that a few starting spins led to. The other methods start from r²SCAN's electronic states, and only rVV10 has long-range dispersion. Nothing relaxes, so it's more than a desorption energy.", "eV": {"r²SCAN": 7.86, "r²SCAN+rVV10": 8.35, "PBEsol": 9.27, "RPBE": 7.02}, "the_methods": "agree that it costs energy", "spread_eV": 2.25, "spread_%_of_r²SCAN's": 28.6, "moments_in_r²SCAN_μB": {"free MoF": 5, "the slab that is left": 0.0}}, "trials_in_r²SCAN": [{"kick_eV": 6.279, "outcome": "the Mo turned back", "after_fs": 242, "steps_calculated": 84, "highest_rise_of_the_group's_centre_Å": 2.5, "drift_of_the_total_energy_%_of_the_kick": -1.9}, {"kick_eV": 7.106, "outcome": "the Mo turned back", "after_fs": 453, "steps_calculated": 148, "highest_rise_of_the_group's_centre_Å": 3.72, "gained_by_changes_of_spin_state_eV": 0.01, "drift_of_the_total_energy_%_of_the_kick": -1.8}, {"kick_eV": 7.387, "outcome": "MoF₂ comes clear, but would fall back", "after_fs": 413, "steps_calculated": 131, "highest_rise_of_the_group's_centre_Å": 4.55, "kinetic_energy_along_the_normal_eV": 0.07, "binding_that_remains_eV": 0.19, "spare_eV": -0.06, "drift_of_the_total_energy_%_of_the_kick": -2.2}, {"kick_eV": 7.68, "outcome": "MoF₂ leaves", "after_fs": 338, "steps_calculated": 108, "highest_rise_of_the_group's_centre_Å": 4.76, "kinetic_energy_along_the_normal_eV": 0.35, "binding_that_remains_eV": 0.22, "spare_eV": 0.15, "gained_by_changes_of_spin_state_eV": 0.02, "drift_of_the_total_energy_%_of_the_kick": -0.6}, {"kick_eV": 8.301, "outcome": "MoF₂ leaves", "after_fs": 247, "steps_calculated": 82, "highest_rise_of_the_group's_centre_Å": 4.56, "kinetic_energy_along_the_normal_eV": 0.9, "binding_that_remains_eV": 0.26, "spare_eV": 0.65, "drift_of_the_total_energy_%_of_the_kick": -0.1}, {"kick_eV": 9.086, "outcome": "MoF₂ leaves", "after_fs": 206, "steps_calculated": 74, "highest_rise_of_the_group's_centre_Å": 4.45, "kinetic_energy_along_the_normal_eV": 1.33, "binding_that_remains_eV": 0.22, "spare_eV": 1.06, "gained_by_changes_of_spin_state_eV": 0.02, "drift_of_the_total_energy_%_of_the_kick": 0.8}, {"kick_eV": 11.3, "outcome": "MoF leaves", "after_fs": 165, "steps_calculated": 65, "highest_rise_of_the_group's_centre_Å": 4.81, "kinetic_energy_along_the_normal_eV": 2.99, "binding_that_remains_eV": 0.27, "spare_eV": 2.77, "gained_by_changes_of_spin_state_eV": 0.03, "drift_of_the_total_energy_%_of_the_kick": -0.6}], "the_slowest_flight_that_left": {"about": "In r²SCAN, after the kick of 7.68 eV. The rise, the kinetic energy and the pull are along the normal, for the centre of mass of the kicked atoms with any ligands that hung on them, less any that have broken away. Their moment is that within the PAW spheres, which hold only part of it.", "columns": ["fs", "rise_Å", "kinetic_energy_eV", "the_cell's_potential_energy_eV", "pull_back_eV_per_Å", "moment_μB"], "rows": [[15.69, 0.54, 5.81, 1.61, 5.04, 1.56], [33.57, 1.04, 3.86, 2.84, 2.61, 2.65], [56.44, 1.57, 2.77, 4.48, 1.66, 3.41], [79.32, 2.03, 2.07, 4.98, 1.45, 3.73], [108.75, 2.53, 1.43, 5.32, 1.03, 3.7], [144.7, 3.04, 0.99, 5.82, 1.32, 3.52], [190.47, 3.53, 0.77, 6.53, -1.03, 3.34], [242.78, 4.02, 0.51, 6.49, -1.99, 3.31], [304.89, 4.52, 0.39, 6.39, -0.29, 3.35]], "hardest_pull_eV_per_Å": 5.46, "at_a_rise_of_Å": 0.45, "as_MoF₂_comes_clear": {"angle_from_the_normal_deg": 21, "kinetic_energy_of_its_sideways_motion_eV": 0.05, "kinetic_energy_of_its_rotation_and_vibration_eV": 0.25, "kinetic_energy_of_the_slab_eV": 0.41, "largest_move_of_an_atom_of_the_slab_Å": 0.36}}, "tests_of_the_method": {"The frozen removal energy in r²SCAN on a shifted 4×4 mesh": {"eV": 7.84, "difference_eV": -0.02, "difference_%": -0.2}}, "structure": {"about": "In Å, with atoms counted from 0.", "cell": [[8.893, 0.0, 0.0], [0.0, 8.893, 0.0], [0.0, 0.0, 24.8]], "symbols": ["Mo", "Mo", "Mo", "Mo", "Mo", "Mo", "Mo", "Mo", "Mo", "Mo", "Mo", "Mo", "Mo", "Mo", "Mo", "Mo", "Mo", "Mo", "Mo", "Mo", "Mo", "Mo", "Mo", "Mo", "Mo", "Mo", "Mo", "Mo", "Mo", "Mo", "Mo", "Mo", "Mo", "Mo", "Mo", "Mo", "F", "F", "F", "F", "Mo", "Mo", "Mo", "Mo", "Mo", "Mo", "Mo", "Mo", "Mo", "Mo", "Mo", "Mo", "Mo", "Mo", "Mo", "Mo", "Mo", "Mo", "Mo", "Mo", "F", "F", "F", "F"], "positions": [[0.0, 2.223, 2.0], [2.223, 4.446, 2.0], [0.0, 6.67, 2.0], [2.223, 0.0, 2.0], [4.446, 2.223, 2.0], [6.67, 4.446, 2.0], [4.446, 6.67, 2.0], [6.67, 0.0, 2.0], [0.0, 0.0, 3.572], [2.223, 2.223, 3.572], [0.0, 4.446, 3.572], [2.223, 6.67, 3.572], [4.446, 0.0, 3.572], [6.67, 2.223, 3.572], [4.446, 4.446, 3.572], [6.67, 6.67, 3.572], [0.0, 6.669, 5.118], [2.223, 0.0, 5.118], [4.446, 6.669, 5.118], [6.669, 0.0, 5.118], [0.0, 4.446, 6.717], [2.223, 6.669, 6.717], [4.446, 4.446, 6.717], [6.669, 6.669, 6.717], [0.0, 2.223, 8.251], [2.223, 4.446, 8.251], [4.446, 2.223, 8.251], [6.669, 4.446, 8.251], [-0.001, 0.0, 9.838], [2.222, 2.223, 9.838], [4.446, 0.0, 9.838], [6.669, 2.224, 9.838], [-0.002, 6.671, 11.346], [2.221, 0.002, 11.346], [4.444, 6.671, 11.346], [6.667, 0.002, 11.346], [7.778, -1.111, 12.777], [1.111, 5.561, 12.777], [3.335, 7.784, 12.777], [5.555, 5.558, 12.777], [0.0, 11.116, 5.118], [2.223, 4.446, 5.118], [4.446, 11.116, 5.118], [6.669, 4.446, 5.118], [0.0, 8.893, 6.717], [2.223, 11.116, 6.717], [4.446, 8.893, 6.717], [6.669, 11.116, 6.717], [0.0, 6.669, 8.251], [2.223, 8.893, 8.251], [4.446, 6.669, 8.251], [6.669, 8.893, 8.251], [0.0, 4.447, 9.838], [2.223, 6.67, 9.838], [4.446, 4.446, 9.838], [6.669, 6.669, 9.838], [-0.002, 11.118, 11.346], [2.221, 4.448, 11.346], [4.444, 11.118, 11.346], [6.667, 4.448, 11.346], [7.781, 3.338, 12.777], [1.109, 10.005, 12.777], [3.332, 12.228, 12.777], [5.558, 10.007, 12.777]], "held_atoms": [0, 1, 2, 3, 4, 5, 6, 7, 8, 9, 10, 11, 12, 13, 14, 15], "kicked_atoms": [32, 36], "direction_of_the_kick": [0, 0, 1], "moves_of_over_0.2_Å_by_the_end_of_the_trial_at_7.68_eV": {"Mo 32": [0.25, -0.23, 4.73], "Mo 35": [-0.25, 0.25, -0.1], "F 36": [0.4, -0.41, 4.86], "F 37": [0.08, -0.08, 1.92], "Mo 57": [0.18, -0.18, -0.09]}}, "run_times": ["r²SCAN relaxation in VASP (64 atoms): 1,385 s on 32 vCPUs (Intel Xeon).", "single point in VASP (r²SCAN), 9 runs (61 to 64 atoms): 303 to 1,588 s each on 32 vCPUs (AMD EPYC, Intel Xeon).", "single points of a free atom or molecule in VASP, in several spin states (r²SCAN), 6 runs (2 to 3 atoms): 316 to 712 s each on 16 vCPUs (AMD EPYC).", "a leg of a r²SCAN trajectory in VASP, 30 runs (64 atoms): 2,248 to 15,860 s each on 32 vCPUs (AMD EPYC, Intel Xeon).", "single points in VASP (r²SCAN, r²SCAN+rVV10, PBEsol, RPBE), 2 runs (62 to 64 atoms): 347 to 420 s each on 32 vCPUs (AMD EPYC).", "single points of a free atom or molecule in VASP, in several spin states (r²SCAN, r²SCAN+rVV10, PBEsol, RPBE) (2 atoms): 383 s on 16 vCPUs (AMD EPYC).", "r²SCAN single point in VASP, with Bader's charges by critic2 (64 atoms): 553 s on 32 vCPUs (AMD EPYC)."]}